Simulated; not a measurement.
{"formula": "CsCdCmSe3", "space_group": "Cmcm", "property": "refractive index and optical absorption", "method": {"name": "r²SCAN+rVV10 by independent particles, moved to HSE06's gap, without excitons, local fields, phonons or spin–orbit coupling", "program": "dft", "known_error": "We have no test on magnets, and in our tests on 54 other crystals with direct gaps over 1.2 eV, it missed the refractive index measured below the gap by 3% on average."}, "notes": ["In a magnet one shift for all transitions is crude, and those within an ion's own shell, which colour many such crystals, are missing. r²SCAN+rVV10 misplaces the f levels of Cm, so the transitions from or to them are unreliable.", "Spin–orbit coupling, which is left out, narrows the band gap by an estimated 0.20 eV, and may move the onsets by as much.", "The onsets share the error of HSE06's gap. We have no test on such magnets, and in our tests on four magnetic dioxides of actinides HSE06 missed the measured gap by 0.3 eV on average.", "The remaining notes are on the crystal's structure and ground state.", "Nearly all the compounds of Cm from which the hull is built are copies of like elements' compounds, so a missing competing phase is likelier than usual.", "The gap in r²SCAN+rVV10 is typically 20 to 30% too narrow, by our tests.", "With spin–orbit coupling a gap in r²SCAN+rVV10 is usually too narrow, so it needn't be nearer the real one than the gap without.", "r²SCAN+rVV10 can choose the wrong magnetic order, or give one to a crystal that really has none."], "caution": "The crystal's structure or ground state is in some doubt; see the notes after the results.", "structure": {"cell": {"a": 4.312, "b": 15.789, "c": 11.235}, "sites": [["Cs", "4c", 0, 0.2577, 0.25], ["Cd", "4c", 0, 0.5425, 0.25], ["Cm", "4a", 0, 0, 0], ["Se", "4c", 0, 0.9404, 0.25], ["Se", "8f", 0, 0.3772, 0.5481]], "relaxed_in": "r²SCAN+rVV10", "starting_structure": "a guess, made by putting other elements into another crystal's structure, with its cell estimated from like compounds, by learned potentials and a fit to DFT's volumes"}, "values": {"refractive_index_at_long_wavelengths": 2.34, "electronic_permittivity": 5.5, "refractive_index_at_589_nm": 2.5, "refractive_index_at_589_nm_by_polarisation": {"along a": 2.55, "along b": 2.39, "along c": 2.56}, "birefringence_at_long_wavelengths": 0.129, "birefringence_at_589_nm": 0.169, "abbe_number": 11, "onset_of_direct_absorption_at_1_per_μm_eV": 3.09, "onset_above_band_gap_eV": 0.08, "onset_of_direct_absorption_at_10_per_μm_eV": 3.38, "direct_absorption_at_589_nm_per_μm": 0, "efficiency_of_an_ideal_solar_cell_0.5_μm_thick_by_direct_absorption_percent": 3.7}, "ground_state": {"method": "r²SCAN+rVV10", "program": "dft", "energy_above_hull_meV_per_atom": 0, "magnetic_order": "antiferromagnetic"}, "notes_on_the_results": {"notes": ["Every transition is moved up by 0.47 eV, which makes the least direct gap 3.01 eV, as in HSE06. That is also its band gap.", "The transition across r²SCAN+rVV10's least direct gap is allowed: its Kane energy 2|p|²/m is 1.78 eV, as a mean over polarisations (5.4 along a, 0.00 along b and 0.00 along c). Another strong transition lies only 0.08 eV higher, and isn't counted.", "The polarisations' onsets lie close together: their spread, from where one reaches 1 per μm to where all do, is 0.08 eV.", "Up to 10 eV, the mean ε₂, smoothed by 0.1 eV, has peaks of 7.7 at 5.3 eV and 7.7 at 6.2 eV.", "Sunlight (AM1.5G) offers 1.8 mA/cm² above the band gap of 3.01 eV, of which a film 500 nm thick on a mirror, with no reflection at its front, absorbs 1.5. With only the radiative loss of a perfect absorber with that gap, a film's efficiency would be 3.7%.", "The remaining notes are on the crystal's structure and ground state.", "The ground state's band edges weren't searched for again with spin–orbit coupling, so its gap with that may be too wide."]}, "run_times": {"this_property": ["HSE06 single point with band energies (24 atoms, 12 k-points, bands at 9 k-points, spin-polarised): 16 min on 32 vCPUs (Intel Xeon).", "PBEsol+U single point (24 atoms, 4 k-points, spin-polarised): 19 s on 4 vCPUs (Intel Xeon).", "HSE06 single point (24 atoms, 12 k-points, spin-polarised): 7.7 min on 32 vCPUs (Intel Xeon).", "r²SCAN+rVV10 single point with independent-particle optics, 2 runs (24 atoms, 72 k-points, spin-polarised): 2.5 min (1 k-point for the optics, 103 empty bands) and 2.2 h (180 empty bands, k·p interpolation between the k-points) on 16 vCPUs.", "Together these used 48 vCPU-hours."]}}